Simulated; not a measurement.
{"material": "TiN on ZnSe(110)", "family": "semiconductors under one contact", "design": {"semiconductor": "ZnSe", "face": "(110)", "contact": "TiN"}, "name": "TiN on ZnSe(110)", "semiconductor": "ZnSe", "semiconductor_face": "(110)", "contact": "TiN", "contact_structure": "rock salt", "contact_space_group": "Fm-3m", "spin": "none, so any magnetic order is left out", "terminating_element": null, "segregated_element": null, "method": "Periodic cells of alternating semiconductor and contact, each with two interfaces and its own orientation of the contact, which takes the strain. The learned potential PET-MAD chose each cell's endings and arrangement. Our DFT code then relaxed all but the semiconductor's middle in r²SCAN (PAW, 480 eV). A barrier joins r²SCAN's Fermi level to the bulk's HSE06 band edges through the electrostatic potential in that middle, with spin–orbit coupling in the valence edge. It and the interface energy are means of the cell's two interfaces. The interface energy is against the bulk semiconductor and the strained contact, whose strain energy is the learned potential's, at the chemical potentials given, which are in the middle of any range that is left free, and against the pure element for any added atoms. That with no reservoir has each cell at the potentials that favour it least, of those that the two crystals allow. A relaxation has settled once its forces are under 0.12 eV/Å and the next step promises under 0.03 eV, or once they are under 0.35 eV/Å and two steps have gained under 0.03 eV.", "check_against_measurements": {"summary": "The calculated electron barriers were compared with 84 published values, for cleanly laid metals and a few silicides on 16 semiconductors, and their difference between two semiconductors under one contact was 0.42 eV off (root mean square), or 0.38 eV without two partly finished cases. Diamond, SiC, GaN and ZnO were then set aside, as their barriers had been 0.6 to 1.2 eV off in separate checks of changing the contact, and on the other eleven it was 0.30 eV off, against 0.58 eV for predicting none, with barriers that were 0.16 eV too low on average, and nearly 0.4 eV on ZnS, ZnTe and CdTe. The difference between two contacts on one III–V crystal was worse than predicting none, and so was that between two nitrides or other such compounds on Si or Ge. On Ge, counting a later comparison, six of the seven contacts that were calculated under 0.35 eV measure 0.49 to 0.60. The ordered alloys, InAs, GaSb, AlSb, AlP, BP, BAs, BeTe, CdSe, the polar faces of CdS, compound contacts on any of these but Si and Ge, hole barriers, interface energies and the effect of changing the face are unchecked.", "properties": {"electron barrier": {"bar": "missed, with an error in a change of 0.42 eV, against a bar of 0.40 and 1.50 for predicting no change, once two partly finished cases are counted", "least_change_taken_as_resolved": "0.45 eV"}}, "failed": {"a barrier's change between two contacts on one III–V crystal": "an error in a change of 0.22 eV, against a bar of 0.40 and 0.17 for predicting no change", "a barrier's change between two nitrides or other such compounds on Si or Ge": "an error in a change of 0.36 eV, against a bar of 0.40 and 0.26 for predicting no change"}}, "notes": ["every interface is clean and at 0 K; the search lets the outer 3 to 4 Å of each crystal mix, which for a reactive metal can take up most or all of the contact, as that may be only 11 Å thick", "the search is short and can miss the lowest arrangement, and the barriers have no image lowering or band bending", "the k-mesh is shifted to leave out the zone's centre, so states at a band's very edge aren't sampled; a negative barrier means that the Fermi level lies in the band, and its size is rough", "VASP supplied the band edges' small steps from the k-mesh to the true extrema, and the spin–orbit shift"], "caution": "Some of these results are doubtful; see the notes after them.", "electron_barrier_eV": 1.12, "hole_barrier_eV": 1.17, "hse06_band_gap_eV": 2.29, "interface_energy_J_per_m2": 1.29, "interface_energy_with_no_reservoir_J_per_m2": 2.24, "values_are": "means over the cells", "cells_without_a_result": 0, "barrier_standard_error_eV": 0.1, "barrier_standard_error_is": "from the 0.14 eV by which such a contact's cells usually scatter", "chemical_potentials_against_the_elements_eV": {"Zn": -0.85, "Se": -0.85, "Ti": -1.95, "N": -1.95}, "cells": [{"contact_face": "(311)", "contact_strains_percent": [5.5, -3.4], "area_angstrom2": 90.8, "formula": "N54Se55Ti60Zn46", "electron_barrier_eV": 1.05, "hole_barrier_eV": 1.24, "interface_energy_J_per_m2": 1.21, "rough_electron_barriers_at_the_semiconductors_upper_and_lower_faces_from_the_field_in_its_middle_eV": [0.95, 1.15], "k_mesh": [4, 2, 1], "largest_force_eV_per_angstrom": 0.046, "relaxation_settled": true, "thickest_mixed_layer_angstrom": 0.0, "contact_atoms": 114, "contact_atoms_over_3.6_angstrom_from_the_semiconductors": 68, "structure_from_the_learned_potential": {"lattice_angstrom": [[4.007, 5.667, 0.0], [-12.022, 5.667, 0.0], [-3.692, 1.821, 39.91]], "species": ["N", "N", "N", "N", "N", "N", "Ti", "Ti", "Ti", "Ti", "Ti", "Ti", "N", "N", "N", "N", "N", "N", "Ti", "Ti", "Ti", "Ti", "Ti", "Ti", "N", "N", "N", "N", "N", "N", "Ti", "Ti", "Ti", "Ti", "Ti", "Ti", "Se", "Se", "Se", "Se", "Se", "Se", "Zn", "Se", "Se", "Se", "Se", "Zn", "Zn", "Zn", "Zn", "Zn", "Zn", "Zn", "Zn", "Se", "Se", "Se", "Se", "Se", "Se", "Se", "Se", "Zn", "Zn", "Zn", "Zn", "Se", "Se", "Se", "Se", "Zn", "Zn", "Zn", "Zn", "Se", "Se", "Se", "Se", "Zn", "Zn", "Zn", "Zn", "Se", "Se", "Se", "Se", "Zn", "Zn", "Zn", "Zn", "Se", "Se", "Se", "Se", "Zn", "Zn", "Zn", "Zn", "Se", "Se", "Se", "Se", "Zn", "Zn", "Zn", "Zn", "Se", "Se", "Se", "Se", "Zn", "Zn", "Zn", "Zn", "Se", "Se", "Se", "Se", "Zn", "Zn", "Zn", "Zn", "Zn", "Zn", "Zn", "Se", "Zn", "Se", "Se", "Se", "Se", "Zn", "Se", "Se", "Se", "Se", "Ti", "Ti", "Ti", "Ti", "Ti", "Ti", "N", "N", "N", "N", "N", "N", "Ti", "Ti", "Ti", "Ti", "Ti", "Ti", "N", "N", "N", "N", "N", "N", "Ti", "Ti", "Ti", "Ti", "Ti", "Ti", "N", "N", "N", "N", "N", "N", "Ti", "Ti", "Ti", "Ti", "Ti", "Ti", "N", "N", "N", "N", "N", "N", "Ti", "Ti", "Ti", "Ti", "Ti", "Ti", "N", "N", "N", "N", "N", "N", "Ti", "Ti", "Ti", "Ti", "Ti", "Ti", "N", "N", "N", "N", "N", "N", "Ti", "Ti", "Ti", "Ti", "Ti", "Ti"], "cartesian_positions_angstrom": [[0.026, 0.571, -17.639], [-6.654, 6.246, -17.6], [-0.648, 3.394, -17.629], [-5.981, 3.396, -17.578], [-7.315, 9.092, -17.608], [-1.321, 6.223, -17.599], [-2.382, 4.414, -16.989], [-3.027, 7.276, -16.961], [-8.377, 7.29, -16.979], [-7.699, 4.441, -16.961], [-1.718, 1.518, -16.981], [2.92, 4.463, -16.969], [1.228, 5.434, -16.434], [-4.05, 5.465, -16.252], [-9.356, 5.482, -16.272], [-3.372, 2.591, -16.258], [-10.037, 8.374, -16.281], [-4.696, 8.335, -16.244], [0.168, 3.673, -15.848], [-6.509, 9.311, -15.807], [-11.046, 6.565, -15.798], [-5.816, 6.517, -15.67], [-0.445, 6.412, -15.697], [-5.133, 3.621, -15.636], [-6.752, 4.725, -15.097], [-8.1, 10.45, -15.132], [-0.673, 1.892, -15.097], [-1.438, 4.649, -15.07], [-7.466, 7.592, -15.051], [-2.104, 7.516, -15.009], [-2.32, 2.836, -14.572], [-3.042, 5.733, -14.53], [-8.32, 5.836, -14.491], [-3.626, 8.637, -14.476], [-8.947, 8.702, -14.498], [3.367, 6.0, -13.736], [0.934, 6.246, -13.367], [-4.955, 6.909, -13.249], [-10.292, 6.969, -13.272], [-4.035, 3.855, -13.141], [-8.004, 4.449, -12.261], [-8.24, 9.746, -12.022], [-5.992, 8.832, -11.782], [-1.98, 7.194, -10.235], [-1.974, 1.547, -10.144], [-10.087, 7.097, -10.056], [-6.032, 7.163, -9.957], [-8.102, 5.792, -9.962], [3.937, 5.761, -9.868], [0.03, 6.066, -9.61], [-3.918, 6.018, -9.595], [-2.017, 8.446, -8.107], [-1.955, 2.798, -8.071], [-10.023, 8.425, -8.058], [-6.027, 8.565, -7.951], [-7.992, 4.255, -8.051], [-4.005, 4.223, -8.018], [0.019, 4.256, -8.02], [-8.058, 9.894, -7.989], [-6.011, 7.084, -6.011], [-2.004, 7.084, -6.011], [-10.018, 7.084, -6.011], [-2.004, 1.417, -6.011], [-8.014, 5.667, -6.011], [-4.007, 5.667, -6.011], [-8.014, 11.334, -6.011], [0.0, 5.667, -6.011], [-8.014, 4.25, -4.007], [-4.007, 4.25, -4.007], [-8.014, 9.918, -4.007], [0.0, 4.25, -4.007], [-6.011, 8.501, -4.007], [-2.004, 8.501, -4.007], [-10.018, 8.501, -4.007], [-2.004, 2.834, -4.007], [-6.011, 7.084, -2.004], [-2.004, 7.084, -2.004], [-10.018, 7.084, -2.004], [-2.004, 1.417, -2.004], [-8.014, 5.667, -2.004], [-4.007, 5.667, -2.004], [0.0, 0.0, -2.004], [0.0, 5.667, -2.004], [-8.014, 4.25, 0.0], [-4.007, 4.25, 0.0], [-8.014, 9.918, 0.0], [0.0, 4.25, 0.0], [-6.011, 8.501, 0.0], [-2.004, 8.501, 0.0], [-10.018, 8.501, 0.0], [-2.004, 2.834, 0.0], [-6.011, 7.084, 2.004], [-2.004, 7.084, 2.004], [-10.018, 7.084, 2.004], [-2.004, 1.417, 2.004], [-8.014, 5.667, 2.004], [-4.007, 5.667, 2.004], [-8.014, 11.334, 2.004], [0.0, 5.667, 2.004], [-8.014, 4.25, 4.007], [-4.007, 4.25, 4.007], [-8.014, 9.918, 4.007], [0.0, 4.25, 4.007], [-6.011, 8.501, 4.007], [-2.004, 8.501, 4.007], [2.004, 2.834, 4.007], [-2.004, 2.834, 4.007], [-6.011, 7.084, 6.011], [-2.004, 7.084, 6.011], [-10.018, 7.084, 6.011], [-2.004, 1.417, 6.011], [-8.014, 5.667, 6.011], [-4.007, 5.667, 6.011], [-8.014, 11.334, 6.011], [0.0, 5.667, 6.011], [-4.026, 4.148, 7.964], [-8.023, 9.92, 8.002], [-0.002, 4.232, 8.059], [-8.01, 4.302, 8.051], [-5.984, 8.557, 7.936], [-10.03, 8.496, 8.073], [-2.059, 8.439, 8.071], [-1.994, 2.765, 8.104], [-4.072, 5.999, 9.456], [-0.001, 0.346, 9.604], [-0.002, 5.879, 9.855], [-6.011, 7.254, 9.9], [-7.85, 5.718, 10.056], [-2.065, 7.075, 10.07], [-9.989, 7.166, 10.214], [-1.974, 1.5, 10.226], [-6.848, 4.471, 12.014], [0.86, 1.975, 12.441], [0.074, 4.655, 12.611], [-6.664, 10.577, 12.761], [-0.508, 7.84, 12.9], [-5.782, 7.578, 12.968], [-2.456, 8.706, 14.11], [-7.095, 5.863, 14.121], [-1.619, 5.903, 14.152], [-1.018, 3.04, 14.181], [-7.656, 8.716, 14.199], [3.664, 5.879, 14.229], [-8.627, 6.956, 14.662], [-2.59, 4.152, 14.678], [2.743, 4.125, 14.692], [-3.244, 6.967, 14.69], [-1.934, 1.301, 14.693], [-8.001, 4.116, 14.809], [-3.584, 2.381, 15.27], [1.128, 5.191, 15.283], [-9.598, 5.196, 15.325], [-4.932, 7.992, 15.345], [-10.217, 8.038, 15.353], [-4.171, 5.222, 15.386], [-5.35, 3.384, 15.87], [-0.643, 6.202, 15.884], [0.019, 3.366, 15.897], [-6.014, 6.162, 15.908], [-6.679, 9.02, 15.926], [-11.35, 6.195, 15.932], [-2.334, 7.253, 16.609], [-1.669, 4.402, 16.608], [-7.698, 7.211, 16.626], [-7.03, 4.4, 16.632], [-1.025, 1.572, 16.627], [-8.376, 10.054, 16.64], [-3.398, 5.436, 17.212], [-9.416, 8.258, 17.231], [1.943, 5.436, 17.222], [-2.728, 2.611, 17.219], [-8.75, 5.433, 17.244], [-4.065, 8.259, 17.245], [-5.136, 6.457, 17.839], [-5.789, 9.294, 17.83], [-10.472, 6.459, 17.828], [0.885, 3.64, 17.809], [0.23, 6.473, 17.792], [-4.455, 3.622, 17.815], [-6.802, 7.505, 18.515], [-7.459, 10.342, 18.522], [-0.11, 1.849, 18.512], [-0.773, 4.685, 18.5], [-1.442, 7.514, 18.496], [-6.13, 4.67, 18.514], [-3.17, 8.54, 19.124], [-7.849, 5.71, 19.135], [-8.512, 8.545, 19.128], [2.845, 5.714, 19.123], [-1.828, 2.885, 19.114], [-2.499, 5.717, 19.092], [-4.872, 9.576, 19.78], [-9.543, 6.743, 19.784], [1.817, 3.915, 19.77], [1.148, 6.752, 19.754], [-3.531, 3.915, 19.749], [-4.219, 6.738, 19.734], [-5.241, 4.944, 20.415], [-5.916, 7.77, 20.426], [-6.571, 10.608, 20.435], [0.779, 2.118, 20.423], [0.118, 4.954, 20.416], [-0.56, 7.784, 20.403], [-6.962, 5.971, 21.035], [-7.616, 8.807, 21.043], [3.746, 5.983, 21.031], [-0.922, 3.16, 21.016], [-1.602, 5.988, 20.997], [-2.276, 8.818, 21.018], [-3.306, 7.037, 21.616], [-7.962, 4.188, 21.739], [-8.628, 7.02, 21.754], [2.751, 4.192, 21.715], [-1.93, 1.385, 21.692], [-2.601, 4.197, 21.672]]}, "structure_relaxed_in_r2scan": {"lattice_angstrom": [[4.007, 5.667, 0.0], [-12.022, 5.667, 0.0], [-3.718, 1.797, 39.932]], "species": ["N", "N", "N", "N", "N", "N", "Ti", "Ti", "Ti", "Ti", "Ti", "Ti", "N", "N", "N", "N", "N", "N", "Ti", "Ti", "Ti", "Ti", "Ti", "Ti", "N", "N", "N", "N", "N", "N", "Ti", "Ti", "Ti", "Ti", "Ti", "Ti", "Se", "Se", "Se", "Se", "Se", "Se", "Zn", "Se", "Se", "Se", "Se", "Zn", "Zn", "Zn", "Zn", "Zn", "Zn", "Zn", "Zn", "Se", "Se", "Se", "Se", "Se", "Se", "Se", "Se", "Zn", "Zn", "Zn", "Zn", "Se", "Se", "Se", "Se", "Zn", "Zn", "Zn", "Zn", "Se", "Se", "Se", "Se", "Zn", "Zn", "Zn", "Zn", "Se", "Se", "Se", "Se", "Zn", "Zn", "Zn", "Zn", "Se", "Se", "Se", "Se", "Zn", "Zn", "Zn", "Zn", "Se", "Se", "Se", "Se", "Zn", "Zn", "Zn", "Zn", "Se", "Se", "Se", "Se", "Zn", "Zn", "Zn", "Zn", "Se", "Se", "Se", "Se", "Zn", "Zn", "Zn", "Zn", "Zn", "Zn", "Zn", "Se", "Zn", "Se", "Se", "Se", "Se", "Zn", "Se", "Se", "Se", "Se", "Ti", "Ti", "Ti", "Ti", "Ti", "Ti", "N", "N", "N", "N", "N", "N", "Ti", "Ti", "Ti", "Ti", "Ti", "Ti", "N", "N", "N", "N", "N", "N", "Ti", "Ti", "Ti", "Ti", "Ti", "Ti", "N", "N", "N", "N", "N", "N", "Ti", "Ti", "Ti", "Ti", "Ti", "Ti", "N", "N", "N", "N", "N", "N", "Ti", "Ti", "Ti", "Ti", "Ti", "Ti", "N", "N", "N", "N", "N", "N", "Ti", "Ti", "Ti", "Ti", "Ti", "Ti", "N", "N", "N", "N", "N", "N", "Ti", "Ti", "Ti", "Ti", "Ti", "Ti"], "cartesian_positions_angstrom": [[0.034, 0.564, -17.638], [-6.643, 6.24, -17.612], [-0.635, 3.387, -17.623], [-5.973, 3.393, -17.59], [-7.295, 9.086, -17.601], [-1.317, 6.223, -17.614], [-2.338, 4.416, -17.015], [-3.011, 7.297, -16.995], [-8.37, 7.264, -16.991], [-7.678, 4.447, -17.005], [-1.708, 1.486, -16.987], [2.935, 4.434, -16.989], [1.244, 5.433, -16.446], [-4.029, 5.465, -16.262], [-9.351, 5.485, -16.278], [-3.347, 2.598, -16.272], [-10.029, 8.358, -16.283], [-4.678, 8.323, -16.271], [0.186, 3.68, -15.833], [-6.477, 9.304, -15.786], [-11.078, 6.538, -15.81], [-5.848, 6.481, -15.693], [-0.443, 6.393, -15.72], [-5.151, 3.598, -15.655], [-6.76, 4.709, -15.112], [-8.08, 10.419, -15.134], [-0.679, 1.888, -15.09], [-1.447, 4.643, -15.086], [-7.475, 7.57, -15.068], [-2.114, 7.51, -15.047], [-2.312, 2.845, -14.596], [-3.03, 5.73, -14.568], [-8.334, 5.8, -14.495], [-3.652, 8.638, -14.501], [-8.945, 8.688, -14.508], [3.35, 5.954, -13.753], [0.926, 6.189, -13.396], [-4.963, 6.904, -13.276], [-10.315, 6.972, -13.287], [-4.051, 3.833, -13.169], [-8.005, 4.449, -12.259], [-8.246, 9.761, -12.013], [-6.0, 8.848, -11.796], [-1.983, 7.194, -10.212], [-1.981, 1.548, -10.134], [-10.094, 7.107, -10.057], [-6.041, 7.16, -9.967], [-8.117, 5.782, -9.978], [3.935, 5.765, -9.858], [0.027, 6.057, -9.595], [-3.927, 6.021, -9.582], [-2.023, 8.452, -8.102], [-1.961, 2.795, -8.07], [-10.023, 8.424, -8.06], [-6.029, 8.562, -7.958], [-7.998, 4.259, -8.046], [-4.008, 4.221, -8.009], [0.016, 4.248, -8.009], [-8.058, 9.892, -7.98], [-6.011, 7.084, -6.011], [-2.004, 7.084, -6.011], [-10.018, 7.084, -6.011], [-2.004, 1.417, -6.011], [-8.014, 5.667, -6.011], [-4.007, 5.667, -6.011], [-8.014, 11.334, -6.011], [0.0, 5.667, -6.011], [-8.014, 4.25, -4.007], [-4.007, 4.25, -4.007], [-8.014, 9.918, -4.007], [0.0, 4.25, -4.007], [-6.011, 8.501, -4.007], [-2.004, 8.501, -4.007], [-10.018, 8.501, -4.007], [-2.004, 2.834, -4.007], [-6.011, 7.084, -2.004], [-2.004, 7.084, -2.004], [-10.018, 7.084, -2.004], [-2.004, 1.417, -2.004], [-8.014, 5.667, -2.004], [-4.007, 5.667, -2.004], [0.0, 0.0, -2.004], [0.0, 5.667, -2.004], [-8.014, 4.25, 0.0], [-4.007, 4.25, 0.0], [-8.014, 9.918, 0.0], [0.0, 4.25, 0.0], [-6.011, 8.501, 0.0], [-2.004, 8.501, 0.0], [-10.018, 8.501, 0.0], [-2.004, 2.834, 0.0], [-6.011, 7.084, 2.004], [-2.004, 7.084, 2.004], [-10.018, 7.084, 2.004], [-2.004, 1.417, 2.004], [-8.014, 5.667, 2.004], [-4.007, 5.667, 2.004], [-8.014, 11.334, 2.004], [0.0, 5.667, 2.004], [-8.014, 4.25, 4.007], [-4.007, 4.25, 4.007], [-8.014, 9.918, 4.007], [0.0, 4.25, 4.007], [-6.011, 8.501, 4.007], [-2.004, 8.501, 4.007], [2.004, 2.834, 4.007], [-2.004, 2.834, 4.007], [-6.011, 7.084, 6.011], [-2.004, 7.084, 6.011], [-10.018, 7.084, 6.011], [-2.004, 1.417, 6.011], [-8.014, 5.667, 6.011], [-4.007, 5.667, 6.011], [-8.014, 11.334, 6.011], [0.0, 5.667, 6.011], [-4.024, 4.144, 7.959], [-8.014, 9.915, 7.99], [0.006, 4.224, 8.029], [-8.002, 4.31, 8.048], [-5.97, 8.563, 7.93], [-10.018, 8.493, 8.065], [-2.066, 8.444, 8.075], [-1.991, 2.771, 8.096], [-4.07, 5.987, 9.461], [0.015, 0.335, 9.592], [0.007, 5.935, 9.744], [-5.99, 7.274, 9.9], [-7.805, 5.715, 10.066], [-2.058, 7.073, 10.072], [-9.975, 7.177, 10.2], [-1.962, 1.497, 10.203], [-6.813, 4.484, 12.023], [0.764, 1.933, 12.364], [0.118, 4.664, 12.675], [-6.653, 10.604, 12.752], [-0.481, 7.844, 12.91], [-5.757, 7.598, 12.972], [-2.43, 8.71, 14.12], [-7.074, 5.888, 14.126], [-1.631, 5.903, 14.182], [-1.01, 3.053, 14.205], [-7.652, 8.728, 14.222], [3.666, 5.885, 14.243], [-8.614, 6.98, 14.68], [-2.586, 4.162, 14.696], [2.757, 4.139, 14.718], [-3.239, 6.973, 14.699], [-1.925, 1.315, 14.702], [-7.986, 4.131, 14.799], [-3.562, 2.41, 15.289], [1.144, 5.208, 15.317], [-9.555, 5.234, 15.345], [-4.897, 8.012, 15.349], [-10.184, 8.078, 15.372], [-4.175, 5.236, 15.376], [-5.356, 3.379, 15.892], [-0.658, 6.2, 15.888], [0.018, 3.363, 15.908], [-6.017, 6.166, 15.921], [-6.677, 9.028, 15.923], [-11.354, 6.206, 15.928], [-2.346, 7.275, 16.619], [-1.678, 4.381, 16.632], [-7.686, 7.205, 16.642], [-7.062, 4.386, 16.652], [-1.044, 1.561, 16.665], [-8.372, 10.09, 16.654], [-3.406, 5.436, 17.214], [-9.418, 8.266, 17.235], [1.941, 5.437, 17.233], [-2.729, 2.617, 17.233], [-8.746, 5.444, 17.25], [-4.064, 8.263, 17.247], [-5.136, 6.467, 17.852], [-5.785, 9.305, 17.828], [-10.49, 6.444, 17.834], [0.872, 3.652, 17.83], [0.227, 6.483, 17.796], [-4.467, 3.606, 17.818], [-6.807, 7.502, 18.532], [-7.467, 10.336, 18.541], [-0.115, 1.849, 18.526], [-0.786, 4.678, 18.522], [-1.454, 7.506, 18.52], [-6.127, 4.671, 18.522], [-3.182, 8.532, 19.121], [-7.87, 5.698, 19.135], [-8.526, 8.538, 19.135], [2.831, 5.709, 19.137], [-1.848, 2.866, 19.124], [-2.5, 5.709, 19.101], [-4.881, 9.563, 19.786], [-9.549, 6.736, 19.789], [1.806, 3.903, 19.774], [1.13, 6.734, 19.77], [-3.542, 3.901, 19.765], [-4.23, 6.722, 19.75], [-5.254, 4.92, 20.435], [-5.917, 7.76, 20.438], [-6.568, 10.6, 20.44], [0.774, 2.1, 20.438], [0.113, 4.932, 20.429], [-0.554, 7.766, 20.437], [-6.974, 5.951, 21.032], [-7.633, 8.788, 21.043], [3.724, 5.96, 21.035], [-0.941, 3.138, 21.027], [-1.618, 5.964, 21.009], [-2.287, 8.794, 21.031], [-3.31, 7.018, 21.621], [-7.963, 4.156, 21.747], [-8.631, 6.98, 21.763], [2.732, 4.169, 21.727], [-1.936, 1.358, 21.713], [-2.614, 4.188, 21.689]]}}, {"contact_face": "(100)", "contact_strains_percent": [0.4, -5.3], "area_angstrom2": 68.1, "formula": "N56Se45Ti56Zn43", "electron_barrier_eV": 1.19, "hole_barrier_eV": 1.1, "interface_energy_J_per_m2": 1.37, "k_mesh": [6, 2, 1], "largest_force_eV_per_angstrom": 0.076, "relaxation_settled": true, "thickest_mixed_layer_angstrom": 0.0, "contact_atoms": 112, "contact_atoms_over_3.6_angstrom_from_the_semiconductors": 88, "structure_from_the_learned_potential": {"lattice_angstrom": [[0.0, 5.667, 0.0], [-12.022, 0.0, 0.0], [1.018, 0.022, 46.29]], "species": ["N", "N", "N", "N", "Ti", "N", "Ti", "Ti", "Ti", "N", "N", "N", "Ti", "Ti", "Ti", "Ti", "Ti", "Ti", "Ti", "Ti", "Ti", "N", "N", "N", "N", "Ti", "N", "N", "N", "N", "Ti", "Ti", "Se", "Se", "Se", "Zn", "Zn", "Se", "Zn", "Zn", "Zn", "Se", "Se", "Zn", "Se", "Se", "Se", "Zn", "Zn", "Zn", "Zn", "Zn", "Se", "Se", "Se", "Se", "Se", "Se", "Zn", "Zn", "Zn", "Se", "Se", "Se", "Zn", "Zn", "Zn", "Se", "Se", "Se", "Zn", "Zn", "Zn", "Se", "Se", "Se", "Zn", "Zn", "Zn", "Se", "Se", "Se", "Zn", "Zn", "Zn", "Se", "Se", "Se", "Zn", "Zn", "Zn", "Se", "Se", "Se", "Zn", "Zn", "Zn", "Se", "Se", "Se", "Zn", "Zn", "Zn", "Zn", "Zn", "Se", "Se", "Se", "Zn", "Se", "Se", "Zn", "Zn", "Zn", "Se", "Zn", "Zn", "Se", "Se", "Se", "Ti", "N", "N", "Ti", "N", "N", "Ti", "N", "N", "N", "N", "Ti", "Ti", "Ti", "Ti", "Ti", "Ti", "Ti", "Ti", "Ti", "N", "N", "N", "Ti", "Ti", "Ti", "Ti", "N", "N", "N", "N", "N", "N", "N", "N", "N", "N", "N", "N", "N", "Ti", "Ti", "Ti", "Ti", "Ti", "Ti", "Ti", "Ti", "N", "N", "N", "N", "N", "N", "N", "N", "Ti", "Ti", "Ti", "Ti", "Ti", "Ti", "Ti", "Ti", "N", "N", "N", "N", "N", "N", "N", "N", "Ti", "Ti", "Ti", "Ti", "Ti", "Ti", "Ti", "Ti"], "cartesian_positions_angstrom": [[-12.033, 4.539, -18.88], [-12.033, 1.71, -18.868], [-3.024, 4.542, -18.857], [-9.02, 4.542, -18.849], [-1.527, 0.304, -18.91], [-6.022, 4.542, -18.829], [-10.521, 0.304, -18.904], [-1.53, 3.115, -18.904], [-10.52, 3.115, -18.899], [-3.019, 1.71, -18.821], [-6.022, 1.71, -18.808], [-9.025, 1.71, -18.814], [-4.522, 3.108, -18.854], [-7.527, 0.313, -18.852], [-4.521, 0.313, -18.856], [-7.527, 3.108, -18.85], [-0.013, 4.538, -16.876], [-3.004, 4.547, -16.853], [-9.041, 4.547, -16.846], [-6.022, 4.546, -16.824], [-12.036, 1.703, -16.83], [-1.495, 0.274, -16.782], [-10.552, 0.274, -16.776], [-1.496, 3.144, -16.735], [-10.55, 3.143, -16.728], [-6.023, 1.715, -16.672], [-7.542, 0.287, -16.673], [-4.502, 0.287, -16.678], [-7.538, 3.138, -16.646], [-4.506, 3.138, -16.65], [-9.057, 1.72, -16.62], [-2.991, 1.72, -16.627], [-9.893, 1.5, -14.091], [-2.134, 1.507, -14.098], [-6.013, 1.469, -13.941], [-8.022, 0.327, -13.382], [-4.001, 0.33, -13.386], [-0.003, 4.372, -12.33], [-10.158, 2.894, -12.068], [-1.87, 2.894, -12.07], [-6.012, 2.896, -11.911], [-3.986, 4.21, -11.874], [-8.039, 4.207, -11.87], [-12.024, 5.563, -10.21], [-10.058, 1.42, -10.066], [-1.968, 1.42, -10.068], [-6.012, 1.412, -9.968], [-8.049, 5.704, -9.919], [-3.973, 5.704, -9.92], [-10.066, 2.811, -8.04], [-1.957, 2.811, -8.041], [-6.011, 2.859, -7.987], [-0.001, 4.28, -8.063], [-8.04, 4.23, -7.979], [-3.984, 4.23, -7.979], [-2.004, 1.417, -6.011], [-10.018, 1.417, -6.011], [-6.011, 1.417, -6.011], [0.0, 0.0, -6.011], [-8.014, 0.0, -6.011], [-4.007, 0.0, -6.011], [0.0, 4.25, -4.007], [-8.014, 4.25, -4.007], [-4.007, 4.25, -4.007], [-10.018, 2.834, -4.007], [-6.011, 2.834, -4.007], [-2.004, 2.834, -4.007], [-10.018, 1.417, -2.004], [-6.011, 1.417, -2.004], [-2.004, 1.417, -2.004], [-8.014, 0.0, -2.004], [-4.007, 0.0, -2.004], [0.0, 0.0, -2.004], [-8.014, 4.25, 0.0], [-4.007, 4.25, 0.0], [0.0, 4.25, 0.0], [-6.011, 2.834, 0.0], [-2.004, 2.834, 0.0], [-10.018, 2.834, 0.0], [-6.011, 1.417, 2.004], [-2.004, 1.417, 2.004], [-10.018, 1.417, 2.004], [-4.007, 0.0, 2.004], [0.0, 0.0, 2.004], [-8.014, 0.0, 2.004], [-4.007, 4.25, 4.007], [0.0, 4.25, 4.007], [-8.014, 4.25, 4.007], [-2.004, 2.834, 4.007], [-10.018, 2.834, 4.007], [-6.011, 2.834, 4.007], [-2.004, 1.417, 6.011], [-10.018, 1.417, 6.011], [-6.011, 1.417, 6.011], [0.0, 0.0, 6.011], [-8.014, 0.0, 6.011], [-4.007, 0.0, 6.011], [-4.032, 4.23, 7.98], [-11.998, 4.23, 7.979], [-8.014, 4.28, 8.062], [-2.003, 2.86, 7.988], [-6.057, 2.811, 8.041], [-9.97, 2.811, 8.04], [-11.986, 5.705, 9.919], [-4.04, 5.704, 9.92], [-2.003, 1.413, 9.968], [-6.049, 1.42, 10.066], [-9.979, 1.42, 10.066], [-8.014, 5.562, 10.206], [-12.001, 4.207, 11.87], [-4.029, 4.208, 11.871], [-2.004, 2.893, 11.915], [-6.144, 2.889, 12.073], [-9.886, 2.889, 12.072], [-8.016, 4.366, 12.322], [-4.015, 0.333, 13.38], [0.007, 0.332, 13.377], [-2.002, 1.468, 13.946], [-5.884, 1.503, 14.099], [-10.144, 1.5, 14.096], [-5.036, 1.74, 16.629], [-3.517, 3.159, 16.648], [-0.484, 3.159, 16.645], [-10.99, 1.741, 16.627], [-3.52, 0.308, 16.679], [-0.481, 0.308, 16.676], [-2.002, 1.736, 16.674], [-6.526, 3.165, 16.731], [-9.495, 3.164, 16.728], [-6.528, 0.296, 16.783], [-9.492, 0.296, 16.78], [-8.012, 1.724, 16.828], [-2.001, 4.566, 16.826], [-5.018, 4.568, 16.855], [-11.004, 4.568, 16.849], [-8.011, 4.559, 16.88], [-0.5, 0.332, 18.851], [-3.505, 3.128, 18.855], [-0.501, 3.128, 18.85], [-3.506, 0.332, 18.856], [-5.003, 1.73, 18.821], [-2.001, 1.73, 18.808], [-11.019, 1.73, 18.814], [-6.498, 3.134, 18.905], [-9.529, 3.135, 18.901], [-6.499, 0.324, 18.911], [-9.527, 0.324, 18.906], [-2.001, 4.562, 18.83], [-4.999, 4.562, 18.857], [-11.025, 4.562, 18.85], [-8.011, 1.73, 18.867], [-8.011, 4.56, 18.88], [-0.502, 3.146, 21.003], [-9.517, 3.145, 21.03], [-6.505, 3.146, 21.038], [-3.502, 3.146, 21.011], [-0.502, 0.313, 21.005], [-9.517, 0.313, 21.034], [-6.505, 0.313, 21.042], [-3.502, 0.313, 21.013], [-11.022, 4.564, 20.968], [-8.012, 4.564, 20.995], [-5.005, 4.564, 20.976], [-2.004, 4.565, 20.951], [-11.024, 1.73, 20.971], [-8.012, 1.73, 20.985], [-5.004, 1.731, 20.979], [-2.004, 1.73, 20.947], [-11.019, 1.73, 23.136], [-8.008, 1.73, 23.153], [-5.002, 1.73, 23.156], [-2.002, 1.73, 23.132], [-11.019, 4.563, 23.132], [-8.008, 4.563, 23.158], [-5.002, 4.563, 23.155], [-2.003, 4.563, 23.134], [-9.515, 3.149, 23.147], [-6.505, 3.149, 23.156], [-3.504, 3.148, 23.147], [-0.503, 3.149, 23.137], [-9.515, 0.313, 23.147], [-6.505, 0.313, 23.157], [-3.504, 0.314, 23.147], [-0.503, 0.313, 23.137], [-9.511, 0.315, 25.257], [-6.504, 0.315, 25.285], [-3.504, 0.315, 25.276], [-0.501, 0.315, 25.248], [-9.511, 3.147, 25.26], [-6.504, 3.148, 25.286], [-3.504, 3.148, 25.278], [-0.501, 3.147, 25.252], [-8.008, 1.732, 25.322], [-5.005, 1.732, 25.347], [-2.006, 1.732, 25.313], [-11.019, 1.732, 25.309], [-8.009, 4.566, 25.327], [-5.005, 4.566, 25.344], [-2.005, 4.566, 25.318], [-11.019, 4.565, 25.299]]}, "structure_relaxed_in_r2scan": {"lattice_angstrom": [[0.0, 5.667, 0.0], [-12.022, 0.0, 0.0], [1.01, 0.022, 46.288]], "species": ["N", "N", "N", "N", "Ti", "N", "Ti", "Ti", "Ti", "N", "N", "N", "Ti", "Ti", "Ti", "Ti", "Ti", "Ti", "Ti", "Ti", "Ti", "N", "N", "N", "N", "Ti", "N", "N", "N", "N", "Ti", "Ti", "Se", "Se", "Se", "Zn", "Zn", "Se", "Zn", "Zn", "Zn", "Se", "Se", "Zn", "Se", "Se", "Se", "Zn", "Zn", "Zn", "Zn", "Zn", "Se", "Se", "Se", "Se", "Se", "Se", "Zn", "Zn", "Zn", "Se", "Se", "Se", "Zn", "Zn", "Zn", "Se", "Se", "Se", "Zn", "Zn", "Zn", "Se", "Se", "Se", "Zn", "Zn", "Zn", "Se", "Se", "Se", "Zn", "Zn", "Zn", "Se", "Se", "Se", "Zn", "Zn", "Zn", "Se", "Se", "Se", "Zn", "Zn", "Zn", "Se", "Se", "Se", "Zn", "Zn", "Zn", "Zn", "Zn", "Se", "Se", "Se", "Zn", "Se", "Se", "Zn", "Zn", "Zn", "Se", "Zn", "Zn", "Se", "Se", "Se", "Ti", "N", "N", "Ti", "N", "N", "Ti", "N", "N", "N", "N", "Ti", "Ti", "Ti", "Ti", "Ti", "Ti", "Ti", "Ti", "Ti", "N", "N", "N", "Ti", "Ti", "Ti", "Ti", "N", "N", "N", "N", "N", "N", "N", "N", "N", "N", "N", "N", "N", "Ti", "Ti", "Ti", "Ti", "Ti", "Ti", "Ti", "Ti", "N", "N", "N", "N", "N", "N", "N", "N", "Ti", "Ti", "Ti", "Ti", "Ti", "Ti", "Ti", "Ti", "N", "N", "N", "N", "N", "N", "N", "N", "Ti", "Ti", "Ti", "Ti", "Ti", "Ti", "Ti", "Ti"], "cartesian_positions_angstrom": [[-12.03, 4.538, -18.873], [-12.03, 1.706, -18.875], [-3.022, 4.54, -18.868], [-9.014, 4.54, -18.865], [-1.532, 0.304, -18.896], [-6.017, 4.542, -18.841], [-10.509, 0.303, -18.901], [-1.533, 3.107, -18.889], [-10.507, 3.108, -18.896], [-3.016, 1.707, -18.843], [-6.017, 1.708, -18.836], [-9.02, 1.708, -18.833], [-4.512, 3.105, -18.835], [-7.522, 0.311, -18.844], [-4.511, 0.311, -18.836], [-7.52, 3.105, -18.844], [-0.006, 4.533, -16.87], [-2.997, 4.544, -16.83], [-9.039, 4.545, -16.834], [-6.018, 4.539, -16.822], [-12.031, 1.697, -16.833], [-1.492, 0.271, -16.813], [-10.544, 0.272, -16.815], [-1.493, 3.14, -16.768], [-10.543, 3.14, -16.769], [-6.015, 1.709, -16.674], [-7.537, 0.285, -16.705], [-4.499, 0.285, -16.702], [-7.534, 3.132, -16.696], [-4.502, 3.132, -16.692], [-9.053, 1.722, -16.631], [-2.982, 1.722, -16.63], [-9.905, 1.495, -14.108], [-2.12, 1.496, -14.107], [-6.013, 1.483, -13.952], [-8.027, 0.362, -13.359], [-3.997, 0.363, -13.359], [-0.001, 4.355, -12.273], [-10.152, 2.878, -12.076], [-1.871, 2.878, -12.077], [-6.012, 2.908, -11.905], [-3.98, 4.211, -11.877], [-8.043, 4.211, -11.877], [-12.022, 5.563, -10.172], [-10.053, 1.418, -10.064], [-1.969, 1.419, -10.064], [-6.011, 1.408, -9.974], [-8.052, 5.703, -9.91], [-3.969, 5.703, -9.911], [-10.063, 2.81, -8.039], [-1.958, 2.81, -8.039], [-6.011, 2.857, -7.99], [0.0, 4.272, -8.05], [-8.037, 4.228, -7.98], [-3.984, 4.228, -7.98], [-2.004, 1.417, -6.011], [-10.018, 1.417, -6.011], [-6.011, 1.417, -6.011], [0.0, 0.0, -6.011], [-8.014, 0.0, -6.011], [-4.007, 0.0, -6.011], [0.0, 4.25, -4.007], [-8.014, 4.25, -4.007], [-4.007, 4.25, -4.007], [-10.018, 2.834, -4.007], [-6.011, 2.834, -4.007], [-2.004, 2.834, -4.007], [-10.018, 1.417, -2.004], [-6.011, 1.417, -2.004], [-2.004, 1.417, -2.004], [-8.014, 0.0, -2.004], [-4.007, 0.0, -2.004], [0.0, 0.0, -2.004], [-8.014, 4.25, 0.0], [-4.007, 4.25, 0.0], [0.0, 4.25, 0.0], [-6.011, 2.834, 0.0], [-2.004, 2.834, 0.0], [-10.018, 2.834, 0.0], [-6.011, 1.417, 2.004], [-2.004, 1.417, 2.004], [-10.018, 1.417, 2.004], [-4.007, 0.0, 2.004], [0.0, 0.0, 2.004], [-8.014, 0.0, 2.004], [-4.007, 4.25, 4.007], [0.0, 4.25, 4.007], [-8.014, 4.25, 4.007], [-2.004, 2.834, 4.007], [-10.018, 2.834, 4.007], [-6.011, 2.834, 4.007], [-2.004, 1.417, 6.011], [-10.018, 1.417, 6.011], [-6.011, 1.417, 6.011], [0.0, 0.0, 6.011], [-8.014, 0.0, 6.011], [-4.007, 0.0, 6.011], [-4.03, 4.23, 7.98], [-12.0, 4.229, 7.98], [-8.015, 4.273, 8.049], [-2.004, 2.858, 7.989], [-6.056, 2.811, 8.038], [-9.973, 2.811, 8.038], [-11.985, 5.704, 9.911], [-4.045, 5.704, 9.911], [-2.004, 1.41, 9.973], [-6.046, 1.419, 10.061], [-9.984, 1.419, 10.062], [-8.015, 5.565, 10.169], [-11.994, 4.214, 11.878], [-4.035, 4.213, 11.878], [-2.004, 2.909, 11.906], [-6.143, 2.877, 12.075], [-9.886, 2.878, 12.074], [-8.015, 4.353, 12.268], [-4.019, 0.366, 13.36], [0.011, 0.365, 13.36], [-2.003, 1.486, 13.954], [-5.896, 1.5, 14.108], [-10.134, 1.502, 14.111], [-5.039, 1.743, 16.631], [-3.519, 3.153, 16.692], [-0.487, 3.153, 16.696], [-10.99, 1.744, 16.634], [-3.522, 0.306, 16.704], [-0.484, 0.307, 16.708], [-2.006, 1.73, 16.675], [-6.528, 3.161, 16.768], [-9.5, 3.161, 16.77], [-6.53, 0.293, 16.815], [-9.498, 0.293, 16.818], [-8.012, 1.718, 16.835], [-2.003, 4.56, 16.823], [-5.024, 4.566, 16.832], [-11.004, 4.567, 16.836], [-8.015, 4.554, 16.872], [-0.5, 0.332, 18.845], [-3.508, 3.126, 18.836], [-0.502, 3.127, 18.845], [-3.51, 0.333, 18.837], [-5.005, 1.729, 18.844], [-2.004, 1.729, 18.838], [-11.022, 1.73, 18.834], [-6.488, 3.129, 18.891], [-9.535, 3.13, 18.898], [-6.489, 0.326, 18.897], [-9.534, 0.325, 18.903], [-2.004, 4.564, 18.842], [-4.999, 4.562, 18.869], [-11.028, 4.562, 18.867], [-8.013, 1.728, 18.877], [-8.012, 4.56, 18.875], [-0.505, 3.146, 20.993], [-9.519, 3.145, 21.019], [-6.507, 3.145, 21.019], [-3.504, 3.145, 20.994], [-0.504, 0.313, 20.994], [-9.519, 0.312, 21.022], [-6.508, 0.312, 21.022], [-3.505, 0.313, 20.994], [-11.029, 4.562, 21.011], [-8.011, 4.561, 21.028], [-4.999, 4.562, 21.015], [-2.007, 4.562, 20.989], [-11.03, 1.73, 21.012], [-8.011, 1.729, 21.003], [-4.999, 1.73, 21.037], [-2.007, 1.729, 21.024], [-11.022, 1.729, 23.143], [-8.01, 1.729, 23.146], [-5.005, 1.73, 23.155], [-2.006, 1.729, 23.134], [-11.02, 4.562, 23.139], [-8.012, 4.562, 23.15], [-5.007, 4.562, 23.153], [-2.003, 4.562, 23.136], [-9.516, 3.145, 23.145], [-6.508, 3.146, 23.152], [-3.505, 3.148, 23.145], [-0.503, 3.146, 23.139], [-9.517, 0.312, 23.146], [-6.507, 0.312, 23.151], [-3.505, 0.31, 23.145], [-0.504, 0.312, 23.139], [-9.515, 0.313, 25.269], [-6.507, 0.313, 25.296], [-3.507, 0.313, 25.295], [-0.504, 0.313, 25.268], [-9.515, 3.145, 25.27], [-6.507, 3.146, 25.296], [-3.508, 3.146, 25.296], [-0.504, 3.146, 25.271], [-8.004, 1.73, 25.277], [-5.005, 1.729, 25.266], [-2.013, 1.731, 25.252], [-11.023, 1.729, 25.286], [-8.004, 4.563, 25.279], [-5.005, 4.562, 25.3], [-2.013, 4.563, 25.274], [-11.022, 4.561, 25.261]]}}], "notes_on_the_results": {"notes": ["in cell 1 the two interfaces together are rich in the semiconductor's anions, as the search could choose among a face's endings and add atoms; a real contact with fewer to draw on could have another barrier", "the search could add or remove atoms at the chemical potentials given, as if from a reservoir, and the interface energy includes what that gained; had the two crystals been their only source, with pure elements left over, the same cells would give 2.24 J/m², or less if those elements reacted in turn", "the calculated gap is 0.2 to 0.4 eV narrower than the measured one"]}, "run_times": ["structure search with the learned potential PET-MAD, 6 runs (125 to 250 atoms): 543 to 1,061 s each on 16 vCPUs (AMD EPYC, Intel Xeon).", "r²SCAN relaxation in our DFT code, 2 runs (200 to 215 atoms): 397 to 516 s each on 16 vCPUs (AMD EPYC).", "r²SCAN single point in our DFT code (215 atoms): 372 s on 60 vCPUs (AMD EPYC).", "r²SCAN single point in our DFT code (200 atoms): 263 s on 60 vCPUs (AMD EPYC)."]}